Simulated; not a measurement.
{"formula": "AgZn14Ga", "space_group": "Amm2", "property": "Bader charges", "method": {"name": "r²SCAN, with Bader's analysis of the density", "program": "our DFT code", "known_error": "In our tests on over 100 crystals, our DFT code's and VASP's mean charges of an element differed by 0.01 e in the median, and by about 0.3 e at most, in perchlorates, where our DFT code's match a calculation with all the electrons."}, "notes": ["Sites are numbered by element in the order of the structure's list, and are given only where an element's atoms differ by 0.05 e or more.", "A Bader charge is not an oxidation state: in a salt it's usually smaller, and in an alloy it also counts how the atoms share the space.", "Our own script averages the atoms' charges, and gives any maximum of the density on a bond between two like atoms of a non-metal or metalloid to those atoms.", "Electrons between the atoms, as in an electride, count as an atom's unless the density has a maximum there."], "caution": "The crystal's structure or ground state is in some doubt; see the notes after the results.", "structure": {"cell": {"a": 10.046, "b": 5.238, "c": 9.082}, "sites": [["Ag", "2a", 0, 0, 0], ["Zn", "2b", 0.5, 0, 0.1632], ["Zn", "2b", 0.5, 0, 0.6639], ["Zn", "4c", 0.2518, 0, 0.83], ["Zn", "4c", 0.2605, 0, 0.3302], ["Zn", "4d", 0, 0.2509, 0.2496], ["Zn", "4e", 0.5, 0.2488, 0.9135], ["Zn", "8f", 0.2575, 0.2499, 0.5805], ["Ga", "2a", 0, 0, 0.499]], "relaxed_in": "r²SCAN", "starting_structure": "a calculated one from the Alexandria database"}, "values": {"mean_charges_e": {"Ag": -0.34, "Zn": 0.02, "Ga": 0.04}, "charges_of_unlike_sites_e": {"Zn1": -0.01, "Zn2": 0.0, "Zn3": 0.02, "Zn4": -0.01, "Zn5": 0.12, "Zn6": 0.0, "Zn7": 0.02}, "mean_basin_volumes_Å3": {"Ag": 18.0, "Zn": 14.6, "Ga": 16.1}}, "ground_state": {"method": "r²SCAN", "program": "our DFT code", "energy_above_hull_meV_per_atom": 33, "magnetic_order": "none"}, "notes_on_the_results": {"notes": ["The remaining notes are on the crystal's structure and ground state.", "The crystal's relaxation moved far from the starting structure."]}, "run_times": {"this_property": ["Our DFT code, r²SCAN single point with Bader charges (16 atoms, 960 k-points): 54 s on 16 vCPUs (AMD EPYC)."]}}